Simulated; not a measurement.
{"series": "Responses to fields and strains: HfO2 with 2n Y on cation sites and n anion vacancies, in a cell of 32 formula units, as a (001) film at +2% strain", "what_changes": "the number n", "about": "These values are gathered from the members' own records, and the series may have further members that aren't given here. A pair of members is compared in the methods that have both. The methods disagree on it if two put it in opposite orders, each by more than any stated margin, and it's otherwise too close to tell if one is within that margin. Signs are counted likewise. A percentage is null where the mean size is within the margin. Agreement between methods doesn't show that they're right.", "quantities": [{"quantity": "the polar phase's static permittivity normal to the film", "methods_and_checks": ["DFT, for one domain at 0 K, from structures that the learned potential PET-MAD proposed. Each functional has its own relaxations. Against measurements, the static permittivity of stress-free cells in r²SCAN+rVV10 had errors of −31 to +145% (8 values) in HfO2 and its alloys and −11 to +27% (6 values) in ZrO2 and its alloys."], "members": [{"member": "n = 0 (Hf32O64)", "r²SCAN+rVV10": 23.1, "r²SCAN": 24.3, "PBEsol": 24.2, "LDA": 22.4}, {"member": "n = 1 (Hf30Y2O63)", "r²SCAN+rVV10": 24.0, "r²SCAN": 25.5, "PBEsol": 25.1, "LDA": 23.1}, {"member": "n = 2 (Hf28Y4O62)", "r²SCAN+rVV10": 25.5, "PBEsol": 27.0, "LDA": 24.3}], "agreement": {"margin": 0.2, "all methods": {"on_each_member's_sign": {"agree": 3, "disagree": 0}, "on_each_pair's_order": {"agree": 3, "disagree": 0}}, "PBEsol against r²SCAN+rVV10": {"on_each_member's_sign": {"agree": 3, "disagree": 0}, "on_each_pair's_order": {"agree": 3, "disagree": 0}, "mean_difference": 1.23, "mean_absolute_difference_as_percent_of_the_mean_size": 5.1, "mean_absolute_difference_in_changes_between_members_as_percent_of_their_mean_size": 16.7}, "LDA against r²SCAN+rVV10": {"on_each_member's_sign": {"agree": 3, "disagree": 0}, "on_each_pair's_order": {"agree": 3, "disagree": 0}, "mean_difference": -0.933, "mean_absolute_difference_as_percent_of_the_mean_size": 3.9, "mean_absolute_difference_in_changes_between_members_as_percent_of_their_mean_size": 20.8}, "r²SCAN against r²SCAN+rVV10": {"on_each_member's_sign": {"agree": 2, "disagree": 0}, "on_each_pair's_order": {"agree": 1, "disagree": 0}, "mean_difference": 1.35, "mean_absolute_difference_as_percent_of_the_mean_size": 5.7, "mean_absolute_difference_in_changes_between_members_as_percent_of_their_mean_size": 33.3}}}, {"quantity": "the polar phase's e33, in C/m²", "methods_and_checks": ["DFT, for one domain at 0 K, from structures that the learned potential PET-MAD proposed. Each functional has its own relaxations. Signs are for an axis along the polarisation, as counted from the fluorite structure. This quantity wasn't checked against measurements in HfO2 or ZrO2."], "members": [{"member": "n = 0 (Hf32O64)", "r²SCAN+rVV10": -2.03, "r²SCAN": -2.03, "PBEsol": -1.98, "LDA": -2.03}, {"member": "n = 1 (Hf30Y2O63)", "r²SCAN+rVV10": -1.96, "r²SCAN": -2.02, "PBEsol": -1.89, "LDA": -1.92}, {"member": "n = 2 (Hf28Y4O62)", "PBEsol": -1.81, "LDA": -1.54}]}, {"quantity": "the polar phase's d33 with its plane clamped, in pm/V", "methods_and_checks": ["DFT, for one domain at 0 K, from structures that the learned potential PET-MAD proposed. Each functional has its own relaxations. Signs are for an axis along the polarisation, as counted from the fluorite structure. This quantity wasn't checked against measurements in HfO2 or ZrO2."], "members": [{"member": "n = 0 (Hf32O64)", "r²SCAN+rVV10": -5.47, "r²SCAN": -5.44, "PBEsol": -5.57, "LDA": -5.54}, {"member": "n = 1 (Hf30Y2O63)", "r²SCAN+rVV10": -5.54, "r²SCAN": -5.79, "PBEsol": -5.58, "LDA": -5.44}, {"member": "n = 2 (Hf28Y4O62)", "PBEsol": -6.02, "LDA": -4.31}]}, {"quantity": "the monoclinic phase's static permittivity normal to the film, with its long axis (when stress-free) in the film's plane and its twofold axis in the film's plane", "methods_and_checks": ["DFT, for one domain at 0 K, from structures that the learned potential PET-MAD proposed. Each functional has its own relaxations. Against measurements, the static permittivity of stress-free cells in r²SCAN+rVV10 had errors of −31 to +145% (8 values) in HfO2 and its alloys and −11 to +27% (6 values) in ZrO2 and its alloys."], "members": [{"member": "n = 0 (Hf32O64)", "r²SCAN+rVV10": 19.7, "r²SCAN": 20.2, "PBEsol": 20.9, "LDA": 20.0}, {"member": "n = 1 (Hf30Y2O63)", "r²SCAN+rVV10": 19.3, "r²SCAN": 19.7, "PBEsol": 20.4, "LDA": 19.5}, {"member": "n = 2 (Hf28Y4O62)", "r²SCAN+rVV10": 19.0, "r²SCAN": 19.4, "PBEsol": 20.1, "LDA": 19.2}], "agreement": {"margin": 0.2, "all methods": {"on_each_member's_sign": {"agree": 3, "disagree": 0}, "on_each_pair's_order": {"agree": 3, "disagree": 0}}, "r²SCAN against r²SCAN+rVV10": {"on_each_member's_sign": {"agree": 3, "disagree": 0}, "on_each_pair's_order": {"agree": 3, "disagree": 0}, "mean_difference": 0.433, "mean_absolute_difference_as_percent_of_the_mean_size": 2.2, "mean_absolute_difference_in_changes_between_members_as_percent_of_their_mean_size": 14.3}, "PBEsol against r²SCAN+rVV10": {"on_each_member's_sign": {"agree": 3, "disagree": 0}, "on_each_pair's_order": {"agree": 3, "disagree": 0}, "mean_difference": 1.13, "mean_absolute_difference_as_percent_of_the_mean_size": 5.9, "mean_absolute_difference_in_changes_between_members_as_percent_of_their_mean_size": 14.3}, "LDA against r²SCAN+rVV10": {"on_each_member's_sign": {"agree": 3, "disagree": 0}, "on_each_pair's_order": {"agree": 3, "disagree": 0}, "mean_difference": 0.233, "mean_absolute_difference_as_percent_of_the_mean_size": 1.2, "mean_absolute_difference_in_changes_between_members_as_percent_of_their_mean_size": 14.3}}}, {"quantity": "the tetragonal phase's static permittivity normal to the film, with its fourfold axis in the film's plane", "methods_and_checks": ["DFT, for one domain at 0 K, from structures that the learned potential PET-MAD proposed. Each functional has its own relaxations. Against measurements, the static permittivity of stress-free cells in r²SCAN+rVV10 had errors of −31 to +145% (8 values) in HfO2 and its alloys and −11 to +27% (6 values) in ZrO2 and its alloys."], "members": [{"member": "n = 1 (Hf30Y2O63)", "note": "In every method the tetragonal cell has distorted with the cell's own period, and only 4 to 11% of the Hf and Zr that could have eight bonds keep them. That can halve its permittivity.", "r²SCAN+rVV10": 26.8, "r²SCAN": 27.3, "PBEsol": 28.1, "LDA": 27.1}, {"member": "n = 2 (Hf28Y4O62)", "note": "In every method the tetragonal cell has distorted with the cell's own period, and only 0% of the Hf and Zr that could have eight bonds keep them. That can halve its permittivity.", "r²SCAN+rVV10": 24.0, "r²SCAN": 24.4, "PBEsol": 24.6, "LDA": 23.4}], "agreement": {"margin": 0.3, "all methods": {"on_each_member's_sign": {"agree": 2, "disagree": 0}, "on_each_pair's_order": {"agree": 1, "disagree": 0}}, "r²SCAN against r²SCAN+rVV10": {"on_each_member's_sign": {"agree": 2, "disagree": 0}, "on_each_pair's_order": {"agree": 1, "disagree": 0}, "mean_difference": 0.45, "mean_absolute_difference_as_percent_of_the_mean_size": 1.8, "mean_absolute_difference_in_changes_between_members_as_percent_of_their_mean_size": 3.6}, "PBEsol against r²SCAN+rVV10": {"on_each_member's_sign": {"agree": 2, "disagree": 0}, "on_each_pair's_order": {"agree": 1, "disagree": 0}, "mean_difference": 0.95, "mean_absolute_difference_as_percent_of_the_mean_size": 3.7, "mean_absolute_difference_in_changes_between_members_as_percent_of_their_mean_size": 25.0}, "LDA against r²SCAN+rVV10": {"on_each_member's_sign": {"agree": 2, "disagree": 0}, "on_each_pair's_order": {"agree": 1, "disagree": 0}, "mean_difference": -0.15, "mean_absolute_difference_as_percent_of_the_mean_size": 1.8, "mean_absolute_difference_in_changes_between_members_as_percent_of_their_mean_size": 32.1}}}]}